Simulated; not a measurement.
{"formula": "GdY2SbO7", "space_group": "Cmcm", "property": "band gap", "method": {"name": "HSE06, without phonons or spin–orbit coupling, but for the values that name the coupling", "program": "dft", "known_error": "In our tests on crystals other than halides to which it gave 4 to 6 eV, HSE06 missed 14 measured band gaps by 0.4 eV on average, nearly always too narrow, and 28 edges of absorption by as much, either way."}, "notes": ["That is with the moments along c, and is only an estimate, since a magnet's band edges may be other states in the two methods.", "Coordinates of k are in the reciprocal axes of the conventional cell.", "The remaining notes are on the crystal's structure and ground state.", "r²SCAN can choose the wrong magnetic order, or give one to a crystal that really has none."], "structure": {"cell": {"a": 7.45, "b": 10.514, "c": 7.498}, "sites": [["Gd", "4a", 0, 0, 0], ["Y", "8g", 0.2343, 0.2655, 0.25], ["Sb", "4b", 0, 0.5, 0], ["O", "4c", 0, 0.1391, 0.25], ["O", "4c", 0, 0.4328, 0.25], ["O", "4c", 0, 0.8677, 0.25], ["O", "16h", 0.1949, 0.3751, 0.5298]], "relaxed_in": "r²SCAN", "starting_structure": "a calculated one from the Open Quantum Materials Database"}, "values": {"band_gap_eV": 4.88, "gap_type": "indirect", "valence_top_at": "zone-boundary point k = (0, 1, 0)", "conduction_bottom_at": "Γ", "least_direct_gap_eV": 5.15, "least_direct_gap_at": "Γ", "band_gap_with_spin_orbit_eV": 4.89}, "measured": ["Measured on Y2GdSbO7 (pyrochlore, Fd-3m): optical gap 2.44 eV."], "ground_state": {"method": "r²SCAN", "program": "dft", "energy_above_hull_meV_per_atom": 0, "band_gap_eV": 3.87, "band_gap_with_spin_orbit_eV": 3.87, "magnetic_order": "antiferromagnetic"}, "notes_on_the_results": {"notes": ["The gap with spin–orbit coupling is HSE06's, plus the 0.01 eV that the coupling adds to the gap in r²SCAN on this structure."]}, "run_times": {"this_property": ["HSE06 single point with band energies (22 atoms, 3×3×3 k-mesh, bands at 6 k-points, spin-polarised): 53 s on 16 vCPUs (AMD EPYC)."]}}